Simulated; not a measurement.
{"formula": "FeSb2S4", "space_group": "Pnma", "property": "relaxed structure and ground state", "method": {"name": "LAK", "program": "VASP 6.6.1", "in_general": "The crystal is relaxed with density functional theory in VASP, a plane-wave PAW code, using LAK, a meta-GGA functional, with spin. DFT starts from a learned potential's guess (PET-MAD or PET-OMat) where that lies near the starting structure, and from the starting structure too where the guess goes far. A few collinear magnetic orders are tried wherever a moment survives, and the relaxation keeps the starting symmetry unless such an order lowers it. All this is at 0 K, for perfectly ordered crystals, without zero-point energy, spin–orbit coupling, a Hubbard U or long-range dispersion forces. VASP gives the energies, forces and stresses, and our own optimiser moves the atoms and the cell, with the stress corrected for the finite cutoff."}, "structure": {"cell": {"a": 12.059, "b": 3.775, "c": 15.014}, "sites": [["Fe", "4c", 0.1802, 0.25, 0.1619], ["Sb", "4c", 0.036, 0.25, 0.628], ["Sb", "4c", 0.3502, 0.25, 0.444], ["S", "4c", 0.0707, 0.25, 0.3005], ["S", "4c", 0.1997, 0.25, 0.7228], ["S", "4c", 0.275, 0.25, 0.0008], ["S", "4c", 0.439, 0.25, 0.5929]], "relaxed_in": "LAK", "starting_structure": "a measured one from the Crystallography Open Database", "before_relaxation": {"space_group": "Pnma", "cell": {"a": 11.401, "b": 3.758, "c": 14.148}, "sites": [["Fe", "4c", 0.1834, 0.25, 0.1652], ["Sb", "4c", 0.0388, 0.25, 0.6145], ["Sb", "4c", 0.3554, 0.25, 0.4371], ["S", "4c", 0.078, 0.25, 0.3158], ["S", "4c", 0.1955, 0.25, 0.7298], ["S", "4c", 0.2764, 0.25, 0.0055], ["S", "4c", 0.4506, 0.25, 0.5954]]}}, "values": {"volume_Å3_per_atom": 24.41, "density_g_per_cm3": 4.16, "formation_energy_eV_per_atom": -0.351, "band_gap_eV": 0.78, "least_direct_gap_eV": 0.8, "magnetic_order": "antiferromagnetic", "net_spin_moment_μB_per_formula_unit": 0.0, "largest_atomic_spin_moment_μB": 3.52}, "measured": ["Measured at an unlisted temperature: a = 11.401 Å, b = 3.758 Å and c = 14.148 Å (Lemoine et al., Acta Crystallographica C, 1991; COD 9011372). The relaxed volume is 12.8% larger. In the measured cell, the relaxed fractional coordinates put every atom within 0.24 Å of its measured place."], "notes_on_the_results": {"notes": ["Relaxed FeSb₂S₄: space group Pnma, 28 atoms in the primitive cell, 24.41 Å³ per atom, 4.16 g/cm³", "Neighbours: Fe has 6 S at 2.47 to 2.67 Å [FeS₆ octahedron, angles 83 to 96°]. Sb1 has 3 S (1 at 2.43 and 2 at 2.52 Å) [SbS₃ trigonal pyramid]. Sb2 has 5 S (1 at 2.48, 2 at 2.56 and 2 at 3.21 Å) [SbS₃ trigonal pyramid]. S1 and S3 have 1 Fe at 2.47 to 2.67 Å and 2 Sb at 2.52 to 2.56 Å. S2 has 1 Sb at 2.43 Å and 2 Fe at 2.55 Å. S4 has 3 Sb (1 at 2.48 and 2 at 3.21 Å) and 2 Fe at 2.59 Å. The shortest Fe–Fe distance is 3.78 Å, Sb–Sb 3.78 Å and Fe–Sb 3.79 Å.", "The strongest bonds, judged by their lengths, form layers, and the shortest contact between those is Sb–S at 3.21 Å.", "Formation energy: −0.351 eV per atom, from ferromagnetic bcc Fe (space group Im-3m), rhombohedral Sb (space group R-3m) and orthorhombic S₈ (space group Fddd).", "Magnetism: antiferromagnetic, with no net moment. Spins are parallel out to 3.78 Å, and opposed in all of the Fe–Fe pairs at 6.58 Å and in all at 6.79 Å. The spins form alternating (001) layers, 2.6 to 4.9 Å apart. The moments within atomic spheres, whose radii are about 0.4 of each atom's shortest bond and so grow with it, are Fe ±3.52, S2 ±0.08, S3 ±0.03, S4 ±0.07 μB.", "This is the lowest state found from 11 collinear starts. On the structure relaxed from parallel spins, rougher runs with fewer k-points give the states these energies in meV per Fe, by the share of Fe–Fe pairs that are opposed: all at 3.77 Å, half at 6.63 Å and half at 6.74 Å, −10.6; all at 3.77 Å, all at 6.63 Å and half at 6.74 Å, −10.0; this order (none at 3.77 Å, all at 6.63 Å and all at 6.74 Å), −8.9; all at 3.77 Å, none at 6.63 Å and half at 6.74 Å, −8.4; parallel, 0. With each relaxed and with the full k-points, this state lies 9.1 meV per Fe below parallel spins. The order that is lowest in the list ends 1.1 meV per Fe above this one. The list leaves out further states, from −7.2 up.", "Band gap (LAK): 0.78 eV, indirect, from Γ to the zone-boundary point k = (0, 0.5, 0.5). The least direct gap is 0.80 eV, at a point near k = (0, 0.47, 0). Here k is in the reciprocal axes of the conventional cell."]}, "run_times": {"this_calculation": ["The learned potential PET-OMat, first guess at the structure, which DFT may not use (28 atoms): 8 s on 4 vCPUs (Intel Xeon).", "VASP, LAK single point, 5 runs (28 atoms, light settings): from 26 min (8 k-points, spin-polarised) to 96 min (12 k-points, spin-polarised) on 4 vCPUs, summing to 5.4 h.", "VASP, LAK single point, 9 runs (spin-polarised): from 12 min (28 atoms, 12 k-points, light settings) to 49 min (56 atoms, 6 k-points, light settings) on 16 vCPUs (AMD EPYC), summing to 5.0 h.", "VASP, LAK single point (56 atoms, 24 k-points, spin-polarised): 3.1 h on 32 vCPUs (AMD EPYC).", "The learned potential PET-OMat, finite-difference Hessian to precondition DFT's relaxation, 7 runs: from 12 s (28 atoms) to 17 s (56 atoms) on 4 vCPUs (AMD EPYC), summing to 1.7 min.", "VASP, LAK relaxation (28 atoms, 20 k-points, spin-polarised, 11 steps): 3.6 h on 16 vCPUs (AMD EPYC).", "VASP, LAK relaxation, 5 runs (spin-polarised): from 99 min (28 atoms, 32 k-points, 8 steps) to 9.8 h (56 atoms, 24 k-points, 6 steps) on 32 vCPUs (AMD EPYC), summing to 22 h.", "VASP, LAK relaxation, unfinished (56 atoms, 10 k-points, spin-polarised): 10 h on 32 vCPUs (AMD EPYC).", "VASP, LAK single point with band energies (28 atoms, 48 k-points, bands at 130 k-points, spin-polarised): 1.9 h on 32 vCPUs (AMD EPYC).", "Together these used 1329 vCPU-hours."]}}